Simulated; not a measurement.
{"formula": "Mn4Co3Rh", "space_group": "I4/mmm", "property": "Bader charges", "method": {"name": "r²SCAN, with Bader's analysis of the density", "program": "our DFT code", "known_error": "In our tests on over 100 crystals, our DFT code's and VASP's mean charges of an element differed by 0.01 e in the median, and by about 0.3 e at most, in perchlorates, where our DFT code's match a calculation with all the electrons."}, "notes": ["Sites are numbered by element in the order of the structure's list, and are given only where an element's atoms differ by 0.05 e or more.", "A Bader charge is not an oxidation state: in a salt it's usually smaller, and in an alloy it also counts how the atoms share the space.", "Our own script averages the atoms' charges, and gives any maximum of the density on a bond between two like atoms of a non-metal or metalloid to those atoms.", "Electrons between the atoms, as in an electride, count as an atom's unless the density has a maximum there.", "The remaining notes are on the crystal's structure and ground state.", "r²SCAN puts the magnetic metals Cr, Fe and Co too low in energy beside many of their compounds, so one that has been made can seem unstable, most of all where that element is among its competing phases.", "r²SCAN can give a metal moments that are too large, or that the real one lacks, and can choose the wrong order.", "r²SCAN's large moments on Mn made several metals' volumes over 5% too large in our tests."], "structure": {"cell": {"a": 4.085, "c": 11.617}, "sites": [["Mn", "8g", 0, 0.5, 0.1292], ["Co", "2a", 0, 0, 0], ["Co", "4e", 0, 0, 0.2497], ["Rh", "2b", 0, 0, 0.5]], "relaxed_in": "r²SCAN", "starting_structure": "a calculated one from the Alexandria database"}, "values": {"mean_charges_e": {"Mn": 0.56, "Co": -0.42, "Rh": -1.0}, "charges_of_unlike_sites_e": {"Co1": -0.31, "Co2": -0.47}, "mean_basin_volumes_Å3": {"Mn": 10.5, "Co": 12.6, "Rh": 16.9}}, "ground_state": {"method": "r²SCAN", "program": "our DFT code", "energy_above_hull_meV_per_atom": 78, "magnetic_order": "ferromagnetic"}, "run_times": {"this_property": ["Our DFT code, r²SCAN single point with Bader charges (8 atoms, 864 k-points, spin-polarised): 64 s on 4 vCPUs (AMD EPYC)."]}}